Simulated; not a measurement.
{"series": "Trapped holes in amorphous In–Ga–Zn oxides with In:Ga = 2:1", "what_changes": "Zn's share of the cations, and the rate of cooling where the members' names differ in it", "about": "These values are gathered from the members' own records, and the series may have further members that aren't given here. A pair of members is compared in the methods that have both. The methods disagree on it if two put it in opposite orders, each by more than any stated margin, and it's otherwise too close to tell if one is within that margin. Signs are counted likewise. A percentage is null where the mean size is within the margin. Agreement between methods doesn't show that they're right.", "quantities": [{"quantity": "the mean over sites of the level (+2/0) from the conduction edge, in eV", "methods_and_checks": ["Plane-wave PAW DFT in our DFT code, in periodic amorphous cells of about 72 metal atoms that a learned potential quenched and r²SCAN relaxed. r²SCAN found the structures, and the hybrids are single points there. DD-PBE0 has 1/ε∞ of exact exchange, and HISS is a double range-separated hybrid. Each site is an O that was chosen for having the largest share of its cell's highest filled level in r²SCAN. \"HSE06, relaxed\" is no single point, but has each structure converged again in HSE06. At each charge DFT relaxed starting structures about the site. Where a first round of those gave a form of the wanted sort, with an even number of electrons, a learned potential proposed more. The lowest form of that sort was taken, which needn't be the lowest in the cell. Where hops were searched, it then settled, step by step, into any lower minimum that it reaches with its charge kept, either over less than 0.2 eV or, if that minimum is no hop away, by a way no higher than its lowest hop. The film wasn't annealed about it. No atom comes or goes, and charge 0 is the perfect film. At +2 two O are bonded, as a peroxide. The first starts lay within about 3.5 Å of the chosen O, and were followed wherever they relaxed to. At +1 one hole is trapped, within 4.2 Å of the chosen O, and may lie on other atoms. A single hole counts as trapped if two atoms have at least 0.45 of its spin in r²SCAN, by Hirshfeld's moments. r²SCAN tends to spread a hole, and to distort the film too little about it. It may find none where a hybrid would, and the hybrids' single points may bind one too weakly. That, or a missed form, would make the correlation energy U too low. So a hole was also relaxed in HSE06 directly, with the metals pushed back from one O near the defect, and the spin set there. It began from r²SCAN's lowest minimum, or from the form with no hole, and r²SCAN's starts may include its result. In \"HSE06, relaxed\", levels and comparisons between sites take the lower of the two forms, unless that hole went over 4.2 Å away. Where it's over 0.1 eV the lower, those comparisons leave out the other methods' values that involve this charge, as a film's means always do. They leave out those values in every method where HSE06's hole didn't stay at the defect, and r²SCAN's lies over 0.2 eV above one that spread or went elsewhere. A formation energy has the Fermi level at the same method's conduction edge and has Kumagai and Oba's correction for a charge's images. A level (q/q′) is the Fermi level at which those charges' lowest forms tie. Unless they say otherwise, levels are counted from the same method's conduction edge in the perfect cell, with its atoms at rest, so a positive one is in the band. The valence edge is that cell's highest filled level, and a level under it means that the holes would rather be in the band. Two charges' forms may lie at different places, and what is calculated from both then includes the energy of that move. A site that has no such form, as one that traps nothing, has no value. Two sites that lead to one form count once. The methods share their sites, so they can agree on a difference that is only the sites' scatter. At 30 sites of ten such defects in three compositions, r²SCAN's search was repeated with up to twice the starts and other random shakes. Of their 55 forms, 51 kept their energy within 0.05 eV. The other four differed by 0.3 to 0.5 eV (20 to 35% of r²SCAN's mean gap), two each way, so a search can miss a lower form. In cells four times as large, relaxed again in r²SCAN at the lower cutoff and with no new search, 55 formation energies moved by 0.13 eV, and 39 levels by 0.12 (root mean squares; both about 9% of that gap). Those of charged added O, of two holes and of two trapped electrons moved by up to 0.5. One lone hole spread further there. At the same structures, 16 r²SCAN levels differed in VASP by 0.04 eV, and 47 formation energies by 0.08 (root mean squares; 3 and 6% of that gap). From each method's conduction edge, 27 two-electron levels of added O, and of N, F or Cl in an O's place, lay on average 0.60 eV higher in r²SCAN than in the RPA with G₀W₀'s edge, and 0.42 higher in HSE06 (20 and 14% of G₀W₀'s gap). DD-PBE0's and HISS's differed from the RPA's by 2 and 4% of it (root mean squares). No energy or level of this defect in an amorphous film was compared with a measurement, so those and their trends with composition are unchecked. We found no sound measured energy of a peroxide of In, Ga or Zn. In crystals, the enthalpies of making Li₂O₂, SrO₂ and BaO₂ from their metals' oxides and O₂ were compared with measured ones, at 298 K and with r²SCAN's harmonic modes. HSE06's were too high by 0.29 eV for each added O (a root mean square; 49% of their size), which misses our bar of 0.2 eV, DD-PBE0's by 49%, HISS's by 41% and r²SCAN's by 27%. HSE06's changes between metals were off by 17% of the measured changes, within our bar of 50%. In crystalline β-Ga₂O₃ a spin resonance is put down to a hole that traps itself on one O, though that is disputed. r²SCAN's search found none there, which is a miss. HSE06's direct relaxation was added after that, and so doesn't count, but traps one, with its level 0.14 eV (3% of the gap) over the valence edge. HSE06's gap of amorphous InGaZnO₄ is 21% under measured ones, and DD-PBE0's and HISS's are 8 to 9% over."], "members": [{"member": "In:Ga:Zn = 2:1:0, cooled at 10 K/ps", "note": "Over 7 of 8 sites, with a standard error of about 0.05.", "r²SCAN": -1.17, "HSE06": -1.28, "DD-PBE0": -1.63, "HISS": -1.73, "HSE06, relaxed": -1.31}, {"member": "In:Ga:Zn = 2:1:1, cooled at 10 K/ps", "note": "Over 8 of 8 sites, with a standard error of about 0.06.", "r²SCAN": -1.22, "HSE06": -1.38, "DD-PBE0": -1.75, "HISS": -1.83, "HSE06, relaxed": -1.41}, {"member": "In:Ga:Zn = 4:2:3, cooled at 10 K/ps", "note": "Over 6 of 6 sites, with a standard error of about 0.07.", "r²SCAN": -1.24, "HSE06": -1.42, "DD-PBE0": -1.8, "HISS": -1.87, "HSE06, relaxed": -1.45}, {"member": "In:Ga:Zn = 2:1:2, cooled at 10 K/ps", "note": "Over 7 of 7 sites, with a standard error of about 0.10.", "r²SCAN": -1.3, "HSE06": -1.49, "DD-PBE0": -1.86, "HISS": -1.96, "HSE06, relaxed": -1.51}, {"member": "In:Ga:Zn = 2:1:3, cooled at 10 K/ps", "note": "Over 7 of 7 sites, with a standard error of about 0.07.", "r²SCAN": -1.24, "HSE06": -1.41, "DD-PBE0": -1.76, "HISS": -1.86, "HSE06, relaxed": -1.43}], "agreement": {"margin": 0.14, "all methods": {"on_each_member's_sign": {"agree": 5, "disagree": 0}, "on_each_pair's_order": {"agree": 0, "disagree": 0, "too_close_to_tell": 10}}, "HSE06 against r²SCAN": {"on_each_member's_sign": {"agree": 5, "disagree": 0}, "on_each_pair's_order": {"agree": 0, "disagree": 0, "too_close_to_tell": 10}, "mean_difference": -0.162, "mean_absolute_difference_as_percent_of_the_mean_size": 13.1, "mean_absolute_difference_in_changes_between_members_as_percent_of_their_mean_size": null}, "DD-PBE0 against r²SCAN": {"on_each_member's_sign": {"agree": 5, "disagree": 0}, "on_each_pair's_order": {"agree": 0, "disagree": 0, "too_close_to_tell": 10}, "mean_difference": -0.526, "mean_absolute_difference_as_percent_of_the_mean_size": 42.6, "mean_absolute_difference_in_changes_between_members_as_percent_of_their_mean_size": null}, "HISS against r²SCAN": {"on_each_member's_sign": {"agree": 5, "disagree": 0}, "on_each_pair's_order": {"agree": 0, "disagree": 0, "too_close_to_tell": 10}, "mean_difference": -0.616, "mean_absolute_difference_as_percent_of_the_mean_size": 49.9, "mean_absolute_difference_in_changes_between_members_as_percent_of_their_mean_size": null}, "HSE06, relaxed against r²SCAN": {"on_each_member's_sign": {"agree": 5, "disagree": 0}, "on_each_pair's_order": {"agree": 0, "disagree": 0, "too_close_to_tell": 10}, "mean_difference": -0.188, "mean_absolute_difference_as_percent_of_the_mean_size": 15.2, "mean_absolute_difference_in_changes_between_members_as_percent_of_their_mean_size": null}}}, {"quantity": "the mean over sites of the level (+2/+1) from the conduction edge, in eV", "methods_and_checks": ["Plane-wave PAW DFT in our DFT code, in periodic amorphous cells of about 72 metal atoms that a learned potential quenched and r²SCAN relaxed. r²SCAN found the structures, and the hybrids are single points there. DD-PBE0 has 1/ε∞ of exact exchange, and HISS is a double range-separated hybrid. Each site is an O that was chosen for having the largest share of its cell's highest filled level in r²SCAN. \"HSE06, relaxed\" is no single point, but has each structure converged again in HSE06. At each charge DFT relaxed starting structures about the site. Where a first round of those gave a form of the wanted sort, with an even number of electrons, a learned potential proposed more. The lowest form of that sort was taken, which needn't be the lowest in the cell. Where hops were searched, it then settled, step by step, into any lower minimum that it reaches with its charge kept, either over less than 0.2 eV or, if that minimum is no hop away, by a way no higher than its lowest hop. The film wasn't annealed about it. No atom comes or goes, and charge 0 is the perfect film. At +2 two O are bonded, as a peroxide. The first starts lay within about 3.5 Å of the chosen O, and were followed wherever they relaxed to. At +1 one hole is trapped, within 4.2 Å of the chosen O, and may lie on other atoms. A single hole counts as trapped if two atoms have at least 0.45 of its spin in r²SCAN, by Hirshfeld's moments. r²SCAN tends to spread a hole, and to distort the film too little about it. It may find none where a hybrid would, and the hybrids' single points may bind one too weakly. That, or a missed form, would make the correlation energy U too low. So a hole was also relaxed in HSE06 directly, with the metals pushed back from one O near the defect, and the spin set there. It began from r²SCAN's lowest minimum, or from the form with no hole, and r²SCAN's starts may include its result. In \"HSE06, relaxed\", levels and comparisons between sites take the lower of the two forms, unless that hole went over 4.2 Å away. Where it's over 0.1 eV the lower, those comparisons leave out the other methods' values that involve this charge, as a film's means always do. They leave out those values in every method where HSE06's hole didn't stay at the defect, and r²SCAN's lies over 0.2 eV above one that spread or went elsewhere. A formation energy has the Fermi level at the same method's conduction edge and has Kumagai and Oba's correction for a charge's images. A level (q/q′) is the Fermi level at which those charges' lowest forms tie. Unless they say otherwise, levels are counted from the same method's conduction edge in the perfect cell, with its atoms at rest, so a positive one is in the band. The valence edge is that cell's highest filled level, and a level under it means that the holes would rather be in the band. Two charges' forms may lie at different places, and what is calculated from both then includes the energy of that move. A site that has no such form, as one that traps nothing, has no value. Two sites that lead to one form count once. The methods share their sites, so they can agree on a difference that is only the sites' scatter. At 30 sites of ten such defects in three compositions, r²SCAN's search was repeated with up to twice the starts and other random shakes. Of their 55 forms, 51 kept their energy within 0.05 eV. The other four differed by 0.3 to 0.5 eV (20 to 35% of r²SCAN's mean gap), two each way, so a search can miss a lower form. In cells four times as large, relaxed again in r²SCAN at the lower cutoff and with no new search, 55 formation energies moved by 0.13 eV, and 39 levels by 0.12 (root mean squares; both about 9% of that gap). Those of charged added O, of two holes and of two trapped electrons moved by up to 0.5. One lone hole spread further there. At the same structures, 16 r²SCAN levels differed in VASP by 0.04 eV, and 47 formation energies by 0.08 (root mean squares; 3 and 6% of that gap). From each method's conduction edge, 27 two-electron levels of added O, and of N, F or Cl in an O's place, lay on average 0.60 eV higher in r²SCAN than in the RPA with G₀W₀'s edge, and 0.42 higher in HSE06 (20 and 14% of G₀W₀'s gap). DD-PBE0's and HISS's differed from the RPA's by 2 and 4% of it (root mean squares). No energy or level of this defect in an amorphous film was compared with a measurement, so those and their trends with composition are unchecked. We found no sound measured energy of a peroxide of In, Ga or Zn. In crystals, the enthalpies of making Li₂O₂, SrO₂ and BaO₂ from their metals' oxides and O₂ were compared with measured ones, at 298 K and with r²SCAN's harmonic modes. HSE06's were too high by 0.29 eV for each added O (a root mean square; 49% of their size), which misses our bar of 0.2 eV, DD-PBE0's by 49%, HISS's by 41% and r²SCAN's by 27%. HSE06's changes between metals were off by 17% of the measured changes, within our bar of 50%. In crystalline β-Ga₂O₃ a spin resonance is put down to a hole that traps itself on one O, though that is disputed. r²SCAN's search found none there, which is a miss. HSE06's direct relaxation was added after that, and so doesn't count, but traps one, with its level 0.14 eV (3% of the gap) over the valence edge. HSE06's gap of amorphous InGaZnO₄ is 21% under measured ones, and DD-PBE0's and HISS's are 8 to 9% over."], "members": [{"member": "In:Ga:Zn = 2:1:0, cooled at 10 K/ps", "note": "Over 7 of 8 sites, with a standard error of about 0.06.", "HSE06, relaxed": -0.93}, {"member": "In:Ga:Zn = 2:1:1, cooled at 10 K/ps", "note": "Over 8 of 8 sites, with a standard error of about 0.10.", "HSE06, relaxed": -1.08}, {"member": "In:Ga:Zn = 4:2:3, cooled at 10 K/ps", "note": "Over 5 of 6 sites, with a standard error of about 0.12.", "HSE06, relaxed": -1.18}, {"member": "In:Ga:Zn = 2:1:2, cooled at 10 K/ps", "note": "Over 7 of 7 sites, with a standard error of about 0.15.", "HSE06, relaxed": -1.21}, {"member": "In:Ga:Zn = 2:1:3, cooled at 10 K/ps", "note": "Over 7 of 7 sites, with a standard error of about 0.11.", "HSE06, relaxed": -1.12}]}, {"quantity": "the mean over sites of the level (+1/0) from the conduction edge, in eV", "methods_and_checks": ["Plane-wave PAW DFT in our DFT code, in periodic amorphous cells of about 72 metal atoms that a learned potential quenched and r²SCAN relaxed. r²SCAN found the structures, and the hybrids are single points there. DD-PBE0 has 1/ε∞ of exact exchange, and HISS is a double range-separated hybrid. Each site is an O that was chosen for having the largest share of its cell's highest filled level in r²SCAN. \"HSE06, relaxed\" is no single point, but has each structure converged again in HSE06. At each charge DFT relaxed starting structures about the site. Where a first round of those gave a form of the wanted sort, with an even number of electrons, a learned potential proposed more. The lowest form of that sort was taken, which needn't be the lowest in the cell. Where hops were searched, it then settled, step by step, into any lower minimum that it reaches with its charge kept, either over less than 0.2 eV or, if that minimum is no hop away, by a way no higher than its lowest hop. The film wasn't annealed about it. No atom comes or goes, and charge 0 is the perfect film. At +2 two O are bonded, as a peroxide. The first starts lay within about 3.5 Å of the chosen O, and were followed wherever they relaxed to. At +1 one hole is trapped, within 4.2 Å of the chosen O, and may lie on other atoms. A single hole counts as trapped if two atoms have at least 0.45 of its spin in r²SCAN, by Hirshfeld's moments. r²SCAN tends to spread a hole, and to distort the film too little about it. It may find none where a hybrid would, and the hybrids' single points may bind one too weakly. That, or a missed form, would make the correlation energy U too low. So a hole was also relaxed in HSE06 directly, with the metals pushed back from one O near the defect, and the spin set there. It began from r²SCAN's lowest minimum, or from the form with no hole, and r²SCAN's starts may include its result. In \"HSE06, relaxed\", levels and comparisons between sites take the lower of the two forms, unless that hole went over 4.2 Å away. Where it's over 0.1 eV the lower, those comparisons leave out the other methods' values that involve this charge, as a film's means always do. They leave out those values in every method where HSE06's hole didn't stay at the defect, and r²SCAN's lies over 0.2 eV above one that spread or went elsewhere. A formation energy has the Fermi level at the same method's conduction edge and has Kumagai and Oba's correction for a charge's images. A level (q/q′) is the Fermi level at which those charges' lowest forms tie. Unless they say otherwise, levels are counted from the same method's conduction edge in the perfect cell, with its atoms at rest, so a positive one is in the band. The valence edge is that cell's highest filled level, and a level under it means that the holes would rather be in the band. Two charges' forms may lie at different places, and what is calculated from both then includes the energy of that move. A site that has no such form, as one that traps nothing, has no value. Two sites that lead to one form count once. The methods share their sites, so they can agree on a difference that is only the sites' scatter. At 30 sites of ten such defects in three compositions, r²SCAN's search was repeated with up to twice the starts and other random shakes. Of their 55 forms, 51 kept their energy within 0.05 eV. The other four differed by 0.3 to 0.5 eV (20 to 35% of r²SCAN's mean gap), two each way, so a search can miss a lower form. In cells four times as large, relaxed again in r²SCAN at the lower cutoff and with no new search, 55 formation energies moved by 0.13 eV, and 39 levels by 0.12 (root mean squares; both about 9% of that gap). Those of charged added O, of two holes and of two trapped electrons moved by up to 0.5. One lone hole spread further there. At the same structures, 16 r²SCAN levels differed in VASP by 0.04 eV, and 47 formation energies by 0.08 (root mean squares; 3 and 6% of that gap). From each method's conduction edge, 27 two-electron levels of added O, and of N, F or Cl in an O's place, lay on average 0.60 eV higher in r²SCAN than in the RPA with G₀W₀'s edge, and 0.42 higher in HSE06 (20 and 14% of G₀W₀'s gap). DD-PBE0's and HISS's differed from the RPA's by 2 and 4% of it (root mean squares). No energy or level of this defect in an amorphous film was compared with a measurement, so those and their trends with composition are unchecked. We found no sound measured energy of a peroxide of In, Ga or Zn. In crystals, the enthalpies of making Li₂O₂, SrO₂ and BaO₂ from their metals' oxides and O₂ were compared with measured ones, at 298 K and with r²SCAN's harmonic modes. HSE06's were too high by 0.29 eV for each added O (a root mean square; 49% of their size), which misses our bar of 0.2 eV, DD-PBE0's by 49%, HISS's by 41% and r²SCAN's by 27%. HSE06's changes between metals were off by 17% of the measured changes, within our bar of 50%. In crystalline β-Ga₂O₃ a spin resonance is put down to a hole that traps itself on one O, though that is disputed. r²SCAN's search found none there, which is a miss. HSE06's direct relaxation was added after that, and so doesn't count, but traps one, with its level 0.14 eV (3% of the gap) over the valence edge. HSE06's gap of amorphous InGaZnO₄ is 21% under measured ones, and DD-PBE0's and HISS's are 8 to 9% over."], "members": [{"member": "In:Ga:Zn = 2:1:0, cooled at 10 K/ps", "note": "Over 8 of 8 sites, with a standard error of about 0.05.", "HSE06, relaxed": -1.69}, {"member": "In:Ga:Zn = 2:1:1, cooled at 10 K/ps", "note": "Over 8 of 8 sites, with a standard error of about 0.04.", "HSE06, relaxed": -1.74}, {"member": "In:Ga:Zn = 4:2:3, cooled at 10 K/ps", "note": "Over 5 of 6 sites, with a standard error of about 0.05.", "HSE06, relaxed": -1.64}, {"member": "In:Ga:Zn = 2:1:2, cooled at 10 K/ps", "note": "Over 7 of 7 sites, with a standard error of about 0.06.", "HSE06, relaxed": -1.82}, {"member": "In:Ga:Zn = 2:1:3, cooled at 10 K/ps", "note": "Over 7 of 7 sites, with a standard error of about 0.06.", "HSE06, relaxed": -1.75}]}, {"quantity": "the mean over sites of the level (+2/0) over the valence edge, in eV", "methods_and_checks": ["Plane-wave PAW DFT in our DFT code, in periodic amorphous cells of about 72 metal atoms that a learned potential quenched and r²SCAN relaxed. r²SCAN found the structures, and the hybrids are single points there. DD-PBE0 has 1/ε∞ of exact exchange, and HISS is a double range-separated hybrid. Each site is an O that was chosen for having the largest share of its cell's highest filled level in r²SCAN. \"HSE06, relaxed\" is no single point, but has each structure converged again in HSE06. At each charge DFT relaxed starting structures about the site. Where a first round of those gave a form of the wanted sort, with an even number of electrons, a learned potential proposed more. The lowest form of that sort was taken, which needn't be the lowest in the cell. Where hops were searched, it then settled, step by step, into any lower minimum that it reaches with its charge kept, either over less than 0.2 eV or, if that minimum is no hop away, by a way no higher than its lowest hop. The film wasn't annealed about it. No atom comes or goes, and charge 0 is the perfect film. At +2 two O are bonded, as a peroxide. The first starts lay within about 3.5 Å of the chosen O, and were followed wherever they relaxed to. At +1 one hole is trapped, within 4.2 Å of the chosen O, and may lie on other atoms. A single hole counts as trapped if two atoms have at least 0.45 of its spin in r²SCAN, by Hirshfeld's moments. r²SCAN tends to spread a hole, and to distort the film too little about it. It may find none where a hybrid would, and the hybrids' single points may bind one too weakly. That, or a missed form, would make the correlation energy U too low. So a hole was also relaxed in HSE06 directly, with the metals pushed back from one O near the defect, and the spin set there. It began from r²SCAN's lowest minimum, or from the form with no hole, and r²SCAN's starts may include its result. In \"HSE06, relaxed\", levels and comparisons between sites take the lower of the two forms, unless that hole went over 4.2 Å away. Where it's over 0.1 eV the lower, those comparisons leave out the other methods' values that involve this charge, as a film's means always do. They leave out those values in every method where HSE06's hole didn't stay at the defect, and r²SCAN's lies over 0.2 eV above one that spread or went elsewhere. A formation energy has the Fermi level at the same method's conduction edge and has Kumagai and Oba's correction for a charge's images. A level (q/q′) is the Fermi level at which those charges' lowest forms tie. Unless they say otherwise, levels are counted from the same method's conduction edge in the perfect cell, with its atoms at rest, so a positive one is in the band. The valence edge is that cell's highest filled level, and a level under it means that the holes would rather be in the band. Two charges' forms may lie at different places, and what is calculated from both then includes the energy of that move. A site that has no such form, as one that traps nothing, has no value. Two sites that lead to one form count once. The methods share their sites, so they can agree on a difference that is only the sites' scatter. At 30 sites of ten such defects in three compositions, r²SCAN's search was repeated with up to twice the starts and other random shakes. Of their 55 forms, 51 kept their energy within 0.05 eV. The other four differed by 0.3 to 0.5 eV (20 to 35% of r²SCAN's mean gap), two each way, so a search can miss a lower form. In cells four times as large, relaxed again in r²SCAN at the lower cutoff and with no new search, 55 formation energies moved by 0.13 eV, and 39 levels by 0.12 (root mean squares; both about 9% of that gap). Those of charged added O, of two holes and of two trapped electrons moved by up to 0.5. One lone hole spread further there. At the same structures, 16 r²SCAN levels differed in VASP by 0.04 eV, and 47 formation energies by 0.08 (root mean squares; 3 and 6% of that gap). From each method's conduction edge, 27 two-electron levels of added O, and of N, F or Cl in an O's place, lay on average 0.60 eV higher in r²SCAN than in the RPA with G₀W₀'s edge, and 0.42 higher in HSE06 (20 and 14% of G₀W₀'s gap). DD-PBE0's and HISS's differed from the RPA's by 2 and 4% of it (root mean squares). No energy or level of this defect in an amorphous film was compared with a measurement, so those and their trends with composition are unchecked. We found no sound measured energy of a peroxide of In, Ga or Zn. In crystals, the enthalpies of making Li₂O₂, SrO₂ and BaO₂ from their metals' oxides and O₂ were compared with measured ones, at 298 K and with r²SCAN's harmonic modes. HSE06's were too high by 0.29 eV for each added O (a root mean square; 49% of their size), which misses our bar of 0.2 eV, DD-PBE0's by 49%, HISS's by 41% and r²SCAN's by 27%. HSE06's changes between metals were off by 17% of the measured changes, within our bar of 50%. In crystalline β-Ga₂O₃ a spin resonance is put down to a hole that traps itself on one O, though that is disputed. r²SCAN's search found none there, which is a miss. HSE06's direct relaxation was added after that, and so doesn't count, but traps one, with its level 0.14 eV (3% of the gap) over the valence edge. HSE06's gap of amorphous InGaZnO₄ is 21% under measured ones, and DD-PBE0's and HISS's are 8 to 9% over."], "members": [{"member": "In:Ga:Zn = 2:1:0, cooled at 10 K/ps", "note": "Over 7 of 8 sites, with a standard error of about 0.02.", "r²SCAN": 0.29, "HSE06": 1.16, "DD-PBE0": 1.6, "HISS": 1.68, "HSE06, relaxed": 1.2}, {"member": "In:Ga:Zn = 2:1:1, cooled at 10 K/ps", "note": "Over 8 of 8 sites, with a standard error of about 0.04.", "r²SCAN": 0.01, "HSE06": 0.93, "DD-PBE0": 1.41, "HISS": 1.4, "HSE06, relaxed": 0.97}, {"member": "In:Ga:Zn = 4:2:3, cooled at 10 K/ps", "note": "Over 6 of 6 sites, with a standard error of about 0.06.", "r²SCAN": -0.15, "HSE06": 0.77, "DD-PBE0": 1.25, "HISS": 1.24, "HSE06, relaxed": 0.8}, {"member": "In:Ga:Zn = 2:1:2, cooled at 10 K/ps", "note": "Over 7 of 7 sites, with a standard error of about 0.11.", "r²SCAN": -0.07, "HSE06": 0.85, "DD-PBE0": 1.32, "HISS": 1.3, "HSE06, relaxed": 0.88}, {"member": "In:Ga:Zn = 2:1:3, cooled at 10 K/ps", "note": "Over 7 of 7 sites, with a standard error of about 0.06.", "r²SCAN": -0.14, "HSE06": 0.8, "DD-PBE0": 1.25, "HISS": 1.26, "HSE06, relaxed": 0.83}], "agreement": {"margin": 0.15, "all methods": {"on_each_member's_sign": {"agree": 1, "disagree": 0, "too_close_to_tell": 4}, "on_each_pair's_order": {"agree": 5, "disagree": 0, "too_close_to_tell": 5}}, "HSE06 against r²SCAN": {"on_each_member's_sign": {"agree": 1, "disagree": 0, "too_close_to_tell": 4}, "on_each_pair's_order": {"agree": 5, "disagree": 0, "too_close_to_tell": 5}, "mean_difference": 0.914, "mean_absolute_difference_as_percent_of_the_mean_size": null, "mean_absolute_difference_in_changes_between_members_as_percent_of_their_mean_size": 13.6}, "DD-PBE0 against r²SCAN": {"on_each_member's_sign": {"agree": 1, "disagree": 0, "too_close_to_tell": 4}, "on_each_pair's_order": {"agree": 5, "disagree": 0, "too_close_to_tell": 5}, "mean_difference": 1.38, "mean_absolute_difference_as_percent_of_the_mean_size": null, "mean_absolute_difference_in_changes_between_members_as_percent_of_their_mean_size": 18.4}, "HISS against r²SCAN": {"on_each_member's_sign": {"agree": 1, "disagree": 0, "too_close_to_tell": 4}, "on_each_pair's_order": {"agree": 5, "disagree": 0, "too_close_to_tell": 5}, "mean_difference": 1.39, "mean_absolute_difference_as_percent_of_the_mean_size": null, "mean_absolute_difference_in_changes_between_members_as_percent_of_their_mean_size": 5.8}, "HSE06, relaxed against r²SCAN": {"on_each_member's_sign": {"agree": 1, "disagree": 0, "too_close_to_tell": 4}, "on_each_pair's_order": {"agree": 5, "disagree": 0, "too_close_to_tell": 5}, "mean_difference": 0.948, "mean_absolute_difference_as_percent_of_the_mean_size": null, "mean_absolute_difference_in_changes_between_members_as_percent_of_their_mean_size": 12.6}}}, {"quantity": "the mean over sites of the level (+2/+1) over the valence edge, in eV", "methods_and_checks": ["Plane-wave PAW DFT in our DFT code, in periodic amorphous cells of about 72 metal atoms that a learned potential quenched and r²SCAN relaxed. r²SCAN found the structures, and the hybrids are single points there. DD-PBE0 has 1/ε∞ of exact exchange, and HISS is a double range-separated hybrid. Each site is an O that was chosen for having the largest share of its cell's highest filled level in r²SCAN. \"HSE06, relaxed\" is no single point, but has each structure converged again in HSE06. At each charge DFT relaxed starting structures about the site. Where a first round of those gave a form of the wanted sort, with an even number of electrons, a learned potential proposed more. The lowest form of that sort was taken, which needn't be the lowest in the cell. Where hops were searched, it then settled, step by step, into any lower minimum that it reaches with its charge kept, either over less than 0.2 eV or, if that minimum is no hop away, by a way no higher than its lowest hop. The film wasn't annealed about it. No atom comes or goes, and charge 0 is the perfect film. At +2 two O are bonded, as a peroxide. The first starts lay within about 3.5 Å of the chosen O, and were followed wherever they relaxed to. At +1 one hole is trapped, within 4.2 Å of the chosen O, and may lie on other atoms. A single hole counts as trapped if two atoms have at least 0.45 of its spin in r²SCAN, by Hirshfeld's moments. r²SCAN tends to spread a hole, and to distort the film too little about it. It may find none where a hybrid would, and the hybrids' single points may bind one too weakly. That, or a missed form, would make the correlation energy U too low. So a hole was also relaxed in HSE06 directly, with the metals pushed back from one O near the defect, and the spin set there. It began from r²SCAN's lowest minimum, or from the form with no hole, and r²SCAN's starts may include its result. In \"HSE06, relaxed\", levels and comparisons between sites take the lower of the two forms, unless that hole went over 4.2 Å away. Where it's over 0.1 eV the lower, those comparisons leave out the other methods' values that involve this charge, as a film's means always do. They leave out those values in every method where HSE06's hole didn't stay at the defect, and r²SCAN's lies over 0.2 eV above one that spread or went elsewhere. A formation energy has the Fermi level at the same method's conduction edge and has Kumagai and Oba's correction for a charge's images. A level (q/q′) is the Fermi level at which those charges' lowest forms tie. Unless they say otherwise, levels are counted from the same method's conduction edge in the perfect cell, with its atoms at rest, so a positive one is in the band. The valence edge is that cell's highest filled level, and a level under it means that the holes would rather be in the band. Two charges' forms may lie at different places, and what is calculated from both then includes the energy of that move. A site that has no such form, as one that traps nothing, has no value. Two sites that lead to one form count once. The methods share their sites, so they can agree on a difference that is only the sites' scatter. At 30 sites of ten such defects in three compositions, r²SCAN's search was repeated with up to twice the starts and other random shakes. Of their 55 forms, 51 kept their energy within 0.05 eV. The other four differed by 0.3 to 0.5 eV (20 to 35% of r²SCAN's mean gap), two each way, so a search can miss a lower form. In cells four times as large, relaxed again in r²SCAN at the lower cutoff and with no new search, 55 formation energies moved by 0.13 eV, and 39 levels by 0.12 (root mean squares; both about 9% of that gap). Those of charged added O, of two holes and of two trapped electrons moved by up to 0.5. One lone hole spread further there. At the same structures, 16 r²SCAN levels differed in VASP by 0.04 eV, and 47 formation energies by 0.08 (root mean squares; 3 and 6% of that gap). From each method's conduction edge, 27 two-electron levels of added O, and of N, F or Cl in an O's place, lay on average 0.60 eV higher in r²SCAN than in the RPA with G₀W₀'s edge, and 0.42 higher in HSE06 (20 and 14% of G₀W₀'s gap). DD-PBE0's and HISS's differed from the RPA's by 2 and 4% of it (root mean squares). No energy or level of this defect in an amorphous film was compared with a measurement, so those and their trends with composition are unchecked. We found no sound measured energy of a peroxide of In, Ga or Zn. In crystals, the enthalpies of making Li₂O₂, SrO₂ and BaO₂ from their metals' oxides and O₂ were compared with measured ones, at 298 K and with r²SCAN's harmonic modes. HSE06's were too high by 0.29 eV for each added O (a root mean square; 49% of their size), which misses our bar of 0.2 eV, DD-PBE0's by 49%, HISS's by 41% and r²SCAN's by 27%. HSE06's changes between metals were off by 17% of the measured changes, within our bar of 50%. In crystalline β-Ga₂O₃ a spin resonance is put down to a hole that traps itself on one O, though that is disputed. r²SCAN's search found none there, which is a miss. HSE06's direct relaxation was added after that, and so doesn't count, but traps one, with its level 0.14 eV (3% of the gap) over the valence edge. HSE06's gap of amorphous InGaZnO₄ is 21% under measured ones, and DD-PBE0's and HISS's are 8 to 9% over."], "members": [{"member": "In:Ga:Zn = 2:1:0, cooled at 10 K/ps", "note": "Over 7 of 8 sites, with a standard error of about 0.05.", "HSE06, relaxed": 1.58}, {"member": "In:Ga:Zn = 2:1:1, cooled at 10 K/ps", "note": "Over 8 of 8 sites, with a standard error of about 0.08.", "HSE06, relaxed": 1.3}, {"member": "In:Ga:Zn = 4:2:3, cooled at 10 K/ps", "note": "Over 5 of 6 sites, with a standard error of about 0.09.", "HSE06, relaxed": 1.07}, {"member": "In:Ga:Zn = 2:1:2, cooled at 10 K/ps", "note": "Over 7 of 7 sites, with a standard error of about 0.16.", "HSE06, relaxed": 1.19}, {"member": "In:Ga:Zn = 2:1:3, cooled at 10 K/ps", "note": "Over 7 of 7 sites, with a standard error of about 0.09.", "HSE06, relaxed": 1.15}]}, {"quantity": "the mean over sites of the level (+1/0) over the valence edge, in eV", "methods_and_checks": ["Plane-wave PAW DFT in our DFT code, in periodic amorphous cells of about 72 metal atoms that a learned potential quenched and r²SCAN relaxed. r²SCAN found the structures, and the hybrids are single points there. DD-PBE0 has 1/ε∞ of exact exchange, and HISS is a double range-separated hybrid. Each site is an O that was chosen for having the largest share of its cell's highest filled level in r²SCAN. \"HSE06, relaxed\" is no single point, but has each structure converged again in HSE06. At each charge DFT relaxed starting structures about the site. Where a first round of those gave a form of the wanted sort, with an even number of electrons, a learned potential proposed more. The lowest form of that sort was taken, which needn't be the lowest in the cell. Where hops were searched, it then settled, step by step, into any lower minimum that it reaches with its charge kept, either over less than 0.2 eV or, if that minimum is no hop away, by a way no higher than its lowest hop. The film wasn't annealed about it. No atom comes or goes, and charge 0 is the perfect film. At +2 two O are bonded, as a peroxide. The first starts lay within about 3.5 Å of the chosen O, and were followed wherever they relaxed to. At +1 one hole is trapped, within 4.2 Å of the chosen O, and may lie on other atoms. A single hole counts as trapped if two atoms have at least 0.45 of its spin in r²SCAN, by Hirshfeld's moments. r²SCAN tends to spread a hole, and to distort the film too little about it. It may find none where a hybrid would, and the hybrids' single points may bind one too weakly. That, or a missed form, would make the correlation energy U too low. So a hole was also relaxed in HSE06 directly, with the metals pushed back from one O near the defect, and the spin set there. It began from r²SCAN's lowest minimum, or from the form with no hole, and r²SCAN's starts may include its result. In \"HSE06, relaxed\", levels and comparisons between sites take the lower of the two forms, unless that hole went over 4.2 Å away. Where it's over 0.1 eV the lower, those comparisons leave out the other methods' values that involve this charge, as a film's means always do. They leave out those values in every method where HSE06's hole didn't stay at the defect, and r²SCAN's lies over 0.2 eV above one that spread or went elsewhere. A formation energy has the Fermi level at the same method's conduction edge and has Kumagai and Oba's correction for a charge's images. A level (q/q′) is the Fermi level at which those charges' lowest forms tie. Unless they say otherwise, levels are counted from the same method's conduction edge in the perfect cell, with its atoms at rest, so a positive one is in the band. The valence edge is that cell's highest filled level, and a level under it means that the holes would rather be in the band. Two charges' forms may lie at different places, and what is calculated from both then includes the energy of that move. A site that has no such form, as one that traps nothing, has no value. Two sites that lead to one form count once. The methods share their sites, so they can agree on a difference that is only the sites' scatter. At 30 sites of ten such defects in three compositions, r²SCAN's search was repeated with up to twice the starts and other random shakes. Of their 55 forms, 51 kept their energy within 0.05 eV. The other four differed by 0.3 to 0.5 eV (20 to 35% of r²SCAN's mean gap), two each way, so a search can miss a lower form. In cells four times as large, relaxed again in r²SCAN at the lower cutoff and with no new search, 55 formation energies moved by 0.13 eV, and 39 levels by 0.12 (root mean squares; both about 9% of that gap). Those of charged added O, of two holes and of two trapped electrons moved by up to 0.5. One lone hole spread further there. At the same structures, 16 r²SCAN levels differed in VASP by 0.04 eV, and 47 formation energies by 0.08 (root mean squares; 3 and 6% of that gap). From each method's conduction edge, 27 two-electron levels of added O, and of N, F or Cl in an O's place, lay on average 0.60 eV higher in r²SCAN than in the RPA with G₀W₀'s edge, and 0.42 higher in HSE06 (20 and 14% of G₀W₀'s gap). DD-PBE0's and HISS's differed from the RPA's by 2 and 4% of it (root mean squares). No energy or level of this defect in an amorphous film was compared with a measurement, so those and their trends with composition are unchecked. We found no sound measured energy of a peroxide of In, Ga or Zn. In crystals, the enthalpies of making Li₂O₂, SrO₂ and BaO₂ from their metals' oxides and O₂ were compared with measured ones, at 298 K and with r²SCAN's harmonic modes. HSE06's were too high by 0.29 eV for each added O (a root mean square; 49% of their size), which misses our bar of 0.2 eV, DD-PBE0's by 49%, HISS's by 41% and r²SCAN's by 27%. HSE06's changes between metals were off by 17% of the measured changes, within our bar of 50%. In crystalline β-Ga₂O₃ a spin resonance is put down to a hole that traps itself on one O, though that is disputed. r²SCAN's search found none there, which is a miss. HSE06's direct relaxation was added after that, and so doesn't count, but traps one, with its level 0.14 eV (3% of the gap) over the valence edge. HSE06's gap of amorphous InGaZnO₄ is 21% under measured ones, and DD-PBE0's and HISS's are 8 to 9% over."], "members": [{"member": "In:Ga:Zn = 2:1:0, cooled at 10 K/ps", "note": "Over 8 of 8 sites, with a standard error of about 0.03.", "HSE06, relaxed": 0.82}, {"member": "In:Ga:Zn = 2:1:1, cooled at 10 K/ps", "note": "Over 8 of 8 sites, with a standard error of about 0.03.", "HSE06, relaxed": 0.64}, {"member": "In:Ga:Zn = 4:2:3, cooled at 10 K/ps", "note": "Over 5 of 6 sites, with a standard error of about 0.05.", "HSE06, relaxed": 0.62}, {"member": "In:Ga:Zn = 2:1:2, cooled at 10 K/ps", "note": "Over 7 of 7 sites, with a standard error of about 0.07.", "HSE06, relaxed": 0.58}, {"member": "In:Ga:Zn = 2:1:3, cooled at 10 K/ps", "note": "Over 7 of 7 sites, with a standard error of about 0.05.", "HSE06, relaxed": 0.52}]}, {"quantity": "the mean over sites of the correlation energy U, which is the second electron's level less the first's, in eV", "methods_and_checks": ["Plane-wave PAW DFT in our DFT code, in periodic amorphous cells of about 72 metal atoms that a learned potential quenched and r²SCAN relaxed. r²SCAN found the structures, and the hybrids are single points there. DD-PBE0 has 1/ε∞ of exact exchange, and HISS is a double range-separated hybrid. Each site is an O that was chosen for having the largest share of its cell's highest filled level in r²SCAN. \"HSE06, relaxed\" is no single point, but has each structure converged again in HSE06. At each charge DFT relaxed starting structures about the site. Where a first round of those gave a form of the wanted sort, with an even number of electrons, a learned potential proposed more. The lowest form of that sort was taken, which needn't be the lowest in the cell. Where hops were searched, it then settled, step by step, into any lower minimum that it reaches with its charge kept, either over less than 0.2 eV or, if that minimum is no hop away, by a way no higher than its lowest hop. The film wasn't annealed about it. No atom comes or goes, and charge 0 is the perfect film. At +2 two O are bonded, as a peroxide. The first starts lay within about 3.5 Å of the chosen O, and were followed wherever they relaxed to. At +1 one hole is trapped, within 4.2 Å of the chosen O, and may lie on other atoms. A single hole counts as trapped if two atoms have at least 0.45 of its spin in r²SCAN, by Hirshfeld's moments. r²SCAN tends to spread a hole, and to distort the film too little about it. It may find none where a hybrid would, and the hybrids' single points may bind one too weakly. That, or a missed form, would make the correlation energy U too low. So a hole was also relaxed in HSE06 directly, with the metals pushed back from one O near the defect, and the spin set there. It began from r²SCAN's lowest minimum, or from the form with no hole, and r²SCAN's starts may include its result. In \"HSE06, relaxed\", levels and comparisons between sites take the lower of the two forms, unless that hole went over 4.2 Å away. Where it's over 0.1 eV the lower, those comparisons leave out the other methods' values that involve this charge, as a film's means always do. They leave out those values in every method where HSE06's hole didn't stay at the defect, and r²SCAN's lies over 0.2 eV above one that spread or went elsewhere. A formation energy has the Fermi level at the same method's conduction edge and has Kumagai and Oba's correction for a charge's images. A level (q/q′) is the Fermi level at which those charges' lowest forms tie. Unless they say otherwise, levels are counted from the same method's conduction edge in the perfect cell, with its atoms at rest, so a positive one is in the band. The valence edge is that cell's highest filled level, and a level under it means that the holes would rather be in the band. Two charges' forms may lie at different places, and what is calculated from both then includes the energy of that move. A site that has no such form, as one that traps nothing, has no value. Two sites that lead to one form count once. The methods share their sites, so they can agree on a difference that is only the sites' scatter. At 30 sites of ten such defects in three compositions, r²SCAN's search was repeated with up to twice the starts and other random shakes. Of their 55 forms, 51 kept their energy within 0.05 eV. The other four differed by 0.3 to 0.5 eV (20 to 35% of r²SCAN's mean gap), two each way, so a search can miss a lower form. In cells four times as large, relaxed again in r²SCAN at the lower cutoff and with no new search, 55 formation energies moved by 0.13 eV, and 39 levels by 0.12 (root mean squares; both about 9% of that gap). Those of charged added O, of two holes and of two trapped electrons moved by up to 0.5. One lone hole spread further there. At the same structures, 16 r²SCAN levels differed in VASP by 0.04 eV, and 47 formation energies by 0.08 (root mean squares; 3 and 6% of that gap). From each method's conduction edge, 27 two-electron levels of added O, and of N, F or Cl in an O's place, lay on average 0.60 eV higher in r²SCAN than in the RPA with G₀W₀'s edge, and 0.42 higher in HSE06 (20 and 14% of G₀W₀'s gap). DD-PBE0's and HISS's differed from the RPA's by 2 and 4% of it (root mean squares). No energy or level of this defect in an amorphous film was compared with a measurement, so those and their trends with composition are unchecked. We found no sound measured energy of a peroxide of In, Ga or Zn. In crystals, the enthalpies of making Li₂O₂, SrO₂ and BaO₂ from their metals' oxides and O₂ were compared with measured ones, at 298 K and with r²SCAN's harmonic modes. HSE06's were too high by 0.29 eV for each added O (a root mean square; 49% of their size), which misses our bar of 0.2 eV, DD-PBE0's by 49%, HISS's by 41% and r²SCAN's by 27%. HSE06's changes between metals were off by 17% of the measured changes, within our bar of 50%. In crystalline β-Ga₂O₃ a spin resonance is put down to a hole that traps itself on one O, though that is disputed. r²SCAN's search found none there, which is a miss. HSE06's direct relaxation was added after that, and so doesn't count, but traps one, with its level 0.14 eV (3% of the gap) over the valence edge. HSE06's gap of amorphous InGaZnO₄ is 21% under measured ones, and DD-PBE0's and HISS's are 8 to 9% over."], "members": [{"member": "In:Ga:Zn = 2:1:0, cooled at 10 K/ps", "note": "Over 7 of 8 sites, with a standard error of about 0.07.", "HSE06, relaxed": -0.76}, {"member": "In:Ga:Zn = 2:1:1, cooled at 10 K/ps", "note": "Over 8 of 8 sites, with a standard error of about 0.10.", "HSE06, relaxed": -0.66}, {"member": "In:Ga:Zn = 4:2:3, cooled at 10 K/ps", "note": "Over 5 of 6 sites, with a standard error of about 0.12.", "HSE06, relaxed": -0.46}, {"member": "In:Ga:Zn = 2:1:2, cooled at 10 K/ps", "note": "Over 7 of 7 sites, with a standard error of about 0.12.", "HSE06, relaxed": -0.61}, {"member": "In:Ga:Zn = 2:1:3, cooled at 10 K/ps", "note": "Over 7 of 7 sites, with a standard error of about 0.10.", "HSE06, relaxed": -0.63}]}, {"quantity": "the mean over sites of the formation energy at charge +2, in eV", "methods_and_checks": ["Plane-wave PAW DFT in our DFT code, in periodic amorphous cells of about 72 metal atoms that a learned potential quenched and r²SCAN relaxed. r²SCAN found the structures, and the hybrids are single points there. DD-PBE0 has 1/ε∞ of exact exchange, and HISS is a double range-separated hybrid. Each site is an O that was chosen for having the largest share of its cell's highest filled level in r²SCAN. \"HSE06, relaxed\" is no single point, but has each structure converged again in HSE06. At each charge DFT relaxed starting structures about the site. Where a first round of those gave a form of the wanted sort, with an even number of electrons, a learned potential proposed more. The lowest form of that sort was taken, which needn't be the lowest in the cell. Where hops were searched, it then settled, step by step, into any lower minimum that it reaches with its charge kept, either over less than 0.2 eV or, if that minimum is no hop away, by a way no higher than its lowest hop. The film wasn't annealed about it. No atom comes or goes, and charge 0 is the perfect film. At +2 two O are bonded, as a peroxide. The first starts lay within about 3.5 Å of the chosen O, and were followed wherever they relaxed to. At +1 one hole is trapped, within 4.2 Å of the chosen O, and may lie on other atoms. A single hole counts as trapped if two atoms have at least 0.45 of its spin in r²SCAN, by Hirshfeld's moments. r²SCAN tends to spread a hole, and to distort the film too little about it. It may find none where a hybrid would, and the hybrids' single points may bind one too weakly. That, or a missed form, would make the correlation energy U too low. So a hole was also relaxed in HSE06 directly, with the metals pushed back from one O near the defect, and the spin set there. It began from r²SCAN's lowest minimum, or from the form with no hole, and r²SCAN's starts may include its result. In \"HSE06, relaxed\", levels and comparisons between sites take the lower of the two forms, unless that hole went over 4.2 Å away. Where it's over 0.1 eV the lower, those comparisons leave out the other methods' values that involve this charge, as a film's means always do. They leave out those values in every method where HSE06's hole didn't stay at the defect, and r²SCAN's lies over 0.2 eV above one that spread or went elsewhere. A formation energy has the Fermi level at the same method's conduction edge and has Kumagai and Oba's correction for a charge's images. A level (q/q′) is the Fermi level at which those charges' lowest forms tie. Unless they say otherwise, levels are counted from the same method's conduction edge in the perfect cell, with its atoms at rest, so a positive one is in the band. The valence edge is that cell's highest filled level, and a level under it means that the holes would rather be in the band. Two charges' forms may lie at different places, and what is calculated from both then includes the energy of that move. A site that has no such form, as one that traps nothing, has no value. Two sites that lead to one form count once. The methods share their sites, so they can agree on a difference that is only the sites' scatter. At 30 sites of ten such defects in three compositions, r²SCAN's search was repeated with up to twice the starts and other random shakes. Of their 55 forms, 51 kept their energy within 0.05 eV. The other four differed by 0.3 to 0.5 eV (20 to 35% of r²SCAN's mean gap), two each way, so a search can miss a lower form. In cells four times as large, relaxed again in r²SCAN at the lower cutoff and with no new search, 55 formation energies moved by 0.13 eV, and 39 levels by 0.12 (root mean squares; both about 9% of that gap). Those of charged added O, of two holes and of two trapped electrons moved by up to 0.5. One lone hole spread further there. At the same structures, 16 r²SCAN levels differed in VASP by 0.04 eV, and 47 formation energies by 0.08 (root mean squares; 3 and 6% of that gap). From each method's conduction edge, 27 two-electron levels of added O, and of N, F or Cl in an O's place, lay on average 0.60 eV higher in r²SCAN than in the RPA with G₀W₀'s edge, and 0.42 higher in HSE06 (20 and 14% of G₀W₀'s gap). DD-PBE0's and HISS's differed from the RPA's by 2 and 4% of it (root mean squares). No energy or level of this defect in an amorphous film was compared with a measurement, so those and their trends with composition are unchecked. We found no sound measured energy of a peroxide of In, Ga or Zn. In crystals, the enthalpies of making Li₂O₂, SrO₂ and BaO₂ from their metals' oxides and O₂ were compared with measured ones, at 298 K and with r²SCAN's harmonic modes. HSE06's were too high by 0.29 eV for each added O (a root mean square; 49% of their size), which misses our bar of 0.2 eV, DD-PBE0's by 49%, HISS's by 41% and r²SCAN's by 27%. HSE06's changes between metals were off by 17% of the measured changes, within our bar of 50%. In crystalline β-Ga₂O₃ a spin resonance is put down to a hole that traps itself on one O, though that is disputed. r²SCAN's search found none there, which is a miss. HSE06's direct relaxation was added after that, and so doesn't count, but traps one, with its level 0.14 eV (3% of the gap) over the valence edge. HSE06's gap of amorphous InGaZnO₄ is 21% under measured ones, and DD-PBE0's and HISS's are 8 to 9% over."], "members": [{"member": "In:Ga:Zn = 2:1:0, cooled at 10 K/ps", "note": "Over 7 of 8 sites, with a standard error of about 0.09.", "r²SCAN": 2.33, "HSE06": 2.57, "DD-PBE0": 3.25, "HISS": 3.46, "HSE06, relaxed": 2.61}, {"member": "In:Ga:Zn = 2:1:1, cooled at 10 K/ps", "note": "Over 8 of 8 sites, with a standard error of about 0.12.", "r²SCAN": 2.45, "HSE06": 2.76, "DD-PBE0": 3.51, "HISS": 3.66, "HSE06, relaxed": 2.82}, {"member": "In:Ga:Zn = 4:2:3, cooled at 10 K/ps", "note": "Over 6 of 6 sites, with a standard error of about 0.14.", "r²SCAN": 2.49, "HSE06": 2.84, "DD-PBE0": 3.59, "HISS": 3.75, "HSE06, relaxed": 2.89}, {"member": "In:Ga:Zn = 2:1:2, cooled at 10 K/ps", "note": "Over 7 of 7 sites, with a standard error of about 0.20.", "r²SCAN": 2.6, "HSE06": 2.98, "DD-PBE0": 3.72, "HISS": 3.92, "HSE06, relaxed": 3.03}, {"member": "In:Ga:Zn = 2:1:3, cooled at 10 K/ps", "note": "Over 7 of 7 sites, with a standard error of about 0.13.", "r²SCAN": 2.48, "HSE06": 2.82, "DD-PBE0": 3.51, "HISS": 3.73, "HSE06, relaxed": 2.86}], "agreement": {"margin": 0.28, "all methods": {"on_each_member's_sign": {"agree": 5, "disagree": 0}, "on_each_pair's_order": {"agree": 0, "disagree": 0, "too_close_to_tell": 10}}, "HSE06 against r²SCAN": {"on_each_member's_sign": {"agree": 5, "disagree": 0}, "on_each_pair's_order": {"agree": 0, "disagree": 0, "too_close_to_tell": 10}, "mean_difference": 0.324, "mean_absolute_difference_as_percent_of_the_mean_size": 13.1, "mean_absolute_difference_in_changes_between_members_as_percent_of_their_mean_size": null}, "DD-PBE0 against r²SCAN": {"on_each_member's_sign": {"agree": 5, "disagree": 0}, "on_each_pair's_order": {"agree": 0, "disagree": 0, "too_close_to_tell": 10}, "mean_difference": 1.05, "mean_absolute_difference_as_percent_of_the_mean_size": 42.3, "mean_absolute_difference_in_changes_between_members_as_percent_of_their_mean_size": null}, "HISS against r²SCAN": {"on_each_member's_sign": {"agree": 5, "disagree": 0}, "on_each_pair's_order": {"agree": 0, "disagree": 0, "too_close_to_tell": 10}, "mean_difference": 1.23, "mean_absolute_difference_as_percent_of_the_mean_size": 50.0, "mean_absolute_difference_in_changes_between_members_as_percent_of_their_mean_size": null}, "HSE06, relaxed against r²SCAN": {"on_each_member's_sign": {"agree": 5, "disagree": 0}, "on_each_pair's_order": {"agree": 0, "disagree": 0, "too_close_to_tell": 10}, "mean_difference": 0.372, "mean_absolute_difference_as_percent_of_the_mean_size": 15.1, "mean_absolute_difference_in_changes_between_members_as_percent_of_their_mean_size": null}}}, {"quantity": "the mean over sites of the formation energy at charge +1, in eV", "methods_and_checks": ["Plane-wave PAW DFT in our DFT code, in periodic amorphous cells of about 72 metal atoms that a learned potential quenched and r²SCAN relaxed. r²SCAN found the structures, and the hybrids are single points there. DD-PBE0 has 1/ε∞ of exact exchange, and HISS is a double range-separated hybrid. Each site is an O that was chosen for having the largest share of its cell's highest filled level in r²SCAN. \"HSE06, relaxed\" is no single point, but has each structure converged again in HSE06. At each charge DFT relaxed starting structures about the site. Where a first round of those gave a form of the wanted sort, with an even number of electrons, a learned potential proposed more. The lowest form of that sort was taken, which needn't be the lowest in the cell. Where hops were searched, it then settled, step by step, into any lower minimum that it reaches with its charge kept, either over less than 0.2 eV or, if that minimum is no hop away, by a way no higher than its lowest hop. The film wasn't annealed about it. No atom comes or goes, and charge 0 is the perfect film. At +2 two O are bonded, as a peroxide. The first starts lay within about 3.5 Å of the chosen O, and were followed wherever they relaxed to. At +1 one hole is trapped, within 4.2 Å of the chosen O, and may lie on other atoms. A single hole counts as trapped if two atoms have at least 0.45 of its spin in r²SCAN, by Hirshfeld's moments. r²SCAN tends to spread a hole, and to distort the film too little about it. It may find none where a hybrid would, and the hybrids' single points may bind one too weakly. That, or a missed form, would make the correlation energy U too low. So a hole was also relaxed in HSE06 directly, with the metals pushed back from one O near the defect, and the spin set there. It began from r²SCAN's lowest minimum, or from the form with no hole, and r²SCAN's starts may include its result. In \"HSE06, relaxed\", levels and comparisons between sites take the lower of the two forms, unless that hole went over 4.2 Å away. Where it's over 0.1 eV the lower, those comparisons leave out the other methods' values that involve this charge, as a film's means always do. They leave out those values in every method where HSE06's hole didn't stay at the defect, and r²SCAN's lies over 0.2 eV above one that spread or went elsewhere. A formation energy has the Fermi level at the same method's conduction edge and has Kumagai and Oba's correction for a charge's images. A level (q/q′) is the Fermi level at which those charges' lowest forms tie. Unless they say otherwise, levels are counted from the same method's conduction edge in the perfect cell, with its atoms at rest, so a positive one is in the band. The valence edge is that cell's highest filled level, and a level under it means that the holes would rather be in the band. Two charges' forms may lie at different places, and what is calculated from both then includes the energy of that move. A site that has no such form, as one that traps nothing, has no value. Two sites that lead to one form count once. The methods share their sites, so they can agree on a difference that is only the sites' scatter. At 30 sites of ten such defects in three compositions, r²SCAN's search was repeated with up to twice the starts and other random shakes. Of their 55 forms, 51 kept their energy within 0.05 eV. The other four differed by 0.3 to 0.5 eV (20 to 35% of r²SCAN's mean gap), two each way, so a search can miss a lower form. In cells four times as large, relaxed again in r²SCAN at the lower cutoff and with no new search, 55 formation energies moved by 0.13 eV, and 39 levels by 0.12 (root mean squares; both about 9% of that gap). Those of charged added O, of two holes and of two trapped electrons moved by up to 0.5. One lone hole spread further there. At the same structures, 16 r²SCAN levels differed in VASP by 0.04 eV, and 47 formation energies by 0.08 (root mean squares; 3 and 6% of that gap). From each method's conduction edge, 27 two-electron levels of added O, and of N, F or Cl in an O's place, lay on average 0.60 eV higher in r²SCAN than in the RPA with G₀W₀'s edge, and 0.42 higher in HSE06 (20 and 14% of G₀W₀'s gap). DD-PBE0's and HISS's differed from the RPA's by 2 and 4% of it (root mean squares). No energy or level of this defect in an amorphous film was compared with a measurement, so those and their trends with composition are unchecked. We found no sound measured energy of a peroxide of In, Ga or Zn. In crystals, the enthalpies of making Li₂O₂, SrO₂ and BaO₂ from their metals' oxides and O₂ were compared with measured ones, at 298 K and with r²SCAN's harmonic modes. HSE06's were too high by 0.29 eV for each added O (a root mean square; 49% of their size), which misses our bar of 0.2 eV, DD-PBE0's by 49%, HISS's by 41% and r²SCAN's by 27%. HSE06's changes between metals were off by 17% of the measured changes, within our bar of 50%. In crystalline β-Ga₂O₃ a spin resonance is put down to a hole that traps itself on one O, though that is disputed. r²SCAN's search found none there, which is a miss. HSE06's direct relaxation was added after that, and so doesn't count, but traps one, with its level 0.14 eV (3% of the gap) over the valence edge. HSE06's gap of amorphous InGaZnO₄ is 21% under measured ones, and DD-PBE0's and HISS's are 8 to 9% over."], "members": [{"member": "In:Ga:Zn = 2:1:0, cooled at 10 K/ps", "note": "Over 8 of 8 sites, with a standard error of about 0.05.", "HSE06, relaxed": 1.69}, {"member": "In:Ga:Zn = 2:1:1, cooled at 10 K/ps", "note": "Over 8 of 8 sites, with a standard error of about 0.04.", "HSE06, relaxed": 1.74}, {"member": "In:Ga:Zn = 4:2:3, cooled at 10 K/ps", "note": "Over 5 of 6 sites, with a standard error of about 0.05.", "HSE06, relaxed": 1.64}, {"member": "In:Ga:Zn = 2:1:2, cooled at 10 K/ps", "note": "Over 7 of 7 sites, with a standard error of about 0.06.", "HSE06, relaxed": 1.82}, {"member": "In:Ga:Zn = 2:1:3, cooled at 10 K/ps", "note": "Over 7 of 7 sites, with a standard error of about 0.06.", "HSE06, relaxed": 1.75}]}]}